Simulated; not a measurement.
{"series": "N2H4* + Br* → NH2NH* + HBr* on Mo(321)", "what_changes": "the layer that covers the face", "about": "These values are gathered from the members' own records, and the series may have further members that aren't given here. A pair of members is compared in the methods that have both. The methods disagree on it if two put it in opposite orders, each by more than any stated margin, and it's otherwise too close to tell if one is within that margin. Signs are counted likewise. A percentage is null where the mean size is within the margin. Agreement between methods doesn't show that they're right.", "quantities": [{"quantity": "the top above the reactants, in eV", "methods_and_checks": ["Plane-wave PAW DFT. rev-vdW-DF2 made the structures and vibrations, from starts that learned potentials proposed, and r²SCAN+rVV10, optB88-vdW and RPBE are single points on those structures. optB88-vdW is close kin to rev-vdW-DF2, so their agreement shows little. RPBE has no dispersion, so it binds large fragments too weakly, to the slab and to each other. A star marks what is adsorbed. Energies are electronic, with no zero-point energy unless they say so. PET-MAD ran with D3 dispersion. A covered cell keeps its whole layer, and no barrier to getting through that is counted. Against 15 barriers of small molecules on Ru, Rh, Ir and NiAl, derived from measurements (three are those of functionals that match molecular beams, one of them RPBE), the mean absolute error was 0.41 eV (46% of the mean size) in rev-vdW-DF2, 0.50 (55%) in r²SCAN+rVV10, 0.35 (39%) in optB88-vdW and 0.16 (18%) in RPBE. On average rev-vdW-DF2 put the 7 from the gas 0.56 eV (77%) too low, the 5 splittings on the surface 0.29 eV (31%) too low and the 3 recombinations 0.28 eV (22%) too high. In rev-vdW-DF2, 29 differences between them of over 0.2 eV (0.87 on average) were 58% off, and 86% had the right sign. So rev-vdW-DF2 missed our pass mark (0.2 eV and 25%, with differences under 50% off and 85% right in sign). RPBE met it. Trends between faces are barely tested. No measured case had a halogen, a precursor or a large ligand, or was on Mo or a silicide. That check is of clean faces. Among spectators only two values were checked, water's binding among O on Ru and CO's barrier to burning among O on Rh (with 0.44 of a layer, against the measured 0.5), and the mean absolute error was 0.18 eV (20% of the mean size) in rev-vdW-DF2, 0.33 (37%) in r²SCAN+rVV10, 0.18 (21%) in optB88-vdW and 0.27 (30%) in RPBE. These are too few for a pass."], "members": [{"member": "none", "rev-vdW-DF2": 2.01, "r²SCAN+rVV10": 2.21, "optB88-vdW": 2.0, "RPBE": 2.16}, {"member": "Br*, 7 in the cell, or 6.3 a nm²", "note": "Its own record lists doubts. ", "rev-vdW-DF2": 1.8, "r²SCAN+rVV10": 1.91, "optB88-vdW": 1.85, "RPBE": 1.94}], "agreement": {"margin": 0.05, "all methods but RPBE": {"on_each_member's_sign": {"agree": 2, "disagree": 0}, "on_each_pair's_order": {"agree": 1, "disagree": 0}}, "all methods": {"on_each_member's_sign": {"agree": 2, "disagree": 0}, "on_each_pair's_order": {"agree": 1, "disagree": 0}}, "r²SCAN+rVV10 against rev-vdW-DF2": {"on_each_member's_sign": {"agree": 2, "disagree": 0}, "on_each_pair's_order": {"agree": 1, "disagree": 0}, "mean_difference": 0.155, "mean_absolute_difference_as_percent_of_the_mean_size": 8.1, "mean_absolute_difference_in_changes_between_members_as_percent_of_their_mean_size": 42.9}, "optB88-vdW against rev-vdW-DF2": {"on_each_member's_sign": {"agree": 2, "disagree": 0}, "on_each_pair's_order": {"agree": 1, "disagree": 0}, "mean_difference": 0.02, "mean_absolute_difference_as_percent_of_the_mean_size": 1.6, "mean_absolute_difference_in_changes_between_members_as_percent_of_their_mean_size": 28.6}, "RPBE against rev-vdW-DF2": {"on_each_member's_sign": {"agree": 2, "disagree": 0}, "on_each_pair's_order": {"agree": 1, "disagree": 0}, "mean_difference": 0.145, "mean_absolute_difference_as_percent_of_the_mean_size": 7.6, "mean_absolute_difference_in_changes_between_members_as_percent_of_their_mean_size": 4.8}}}]}